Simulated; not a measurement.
{"formula": "KCaBe2(BO3)2F", "space_group": "P-31c", "property": "Bader charges", "method": {"name": "r²SCAN, with Bader's analysis of the density", "program": "our DFT code", "known_error": "In our tests on over 100 crystals, our DFT code's and VASP's mean charges of an element differed by 0.01 e in the median, and by about 0.3 e at most, in perchlorates, where our DFT code's match a calculation with all the electrons."}, "notes": ["A Bader charge is not an oxidation state: in a salt it's usually smaller, and in an alloy it also counts how the atoms share the space.", "Our own script averages the atoms' charges, and gives any maximum of the density on a bond between two like atoms of a non-metal or metalloid to those atoms.", "The remaining notes are on the crystal's structure and ground state.", "The gap in r²SCAN is typically 20 to 30% too narrow, by our tests."], "values": {"mean_charges_e": {"K": 0.87, "Ca": 1.65, "Be": 1.77, "B": 2.41, "O": -1.66, "F": -0.92}, "mean_basin_volumes_Å3": {"K": 17.4, "Ca": 11.7, "Be": 1.4, "B": 1.7, "O": 15.2, "F": 13.7}}, "structure": {"cell": {"a": 4.709, "c": 14.563}, "sites": [["K", "2a", 0, 0, 0.25], ["Ca", "2b", 0, 0, 0], ["Be", "4f", "1/3", "2/3", 0.1332], ["B", "4f", "1/3", "2/3", 0.6055], ["O", "12i", 0.0223, 0.3984, 0.6044], ["F", "2c", "1/3", "2/3", 0.25]], "relaxed_in": "r²SCAN", "starting_structure": "a measured one from the Crystallography Open Database"}, "ground_state": {"method": "r²SCAN", "program": "our DFT code", "energy_above_hull_meV_per_atom": 0, "magnetic_order": "none"}, "run_times": {"this_property": ["Our DFT code, r²SCAN single point with Bader charges (26 atoms, 147 k-points): 27 s on 4 vCPUs (AMD EPYC)."]}}